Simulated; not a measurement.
{"formula": "C16H13NO", "space_group": "P-1", "property": "electric field gradients and quadrupole couplings", "method": {"name": "r²SCAN+rVV10", "program": "dft", "known_error": "In our tests on 74 crystals, 83 quadrupole couplings of various elements lay typically 10% from the measured ones, and within 25% four times in five, though small ones can be far off."}, "notes": ["The gradients are for atoms at rest. Vzz is the tensor's principal value of largest size. A coupling is the size of eQVzz/h, for the isotope's tabulated quadrupole moment Q (Stone, IAEA, INDC(NDS)-0833, 2021). A site's number counts its element's sites in the structure's order.", "Our tests had no ²H, and no ¹⁴N in a molecule. Where water or a CH₃, NH₃ or NH₄ group turns, a measured coupling is an average, and can be far smaller."], "caution": "Some of these results are doubtful; see the notes after them.", "values": {"sites": {"C1": {"Vzz_1e21_V_per_m2": 3.3, "asymmetry": 0.27}, "C2": {"Vzz_1e21_V_per_m2": 2.85, "asymmetry": 0.15}, "C3": {"Vzz_1e21_V_per_m2": 3.01, "asymmetry": 0.17}, "C4": {"Vzz_1e21_V_per_m2": 0.64, "asymmetry": 0.52}, "C5": {"Vzz_1e21_V_per_m2": 2.79, "asymmetry": 0.18}, "C6": {"Vzz_1e21_V_per_m2": 2.43, "asymmetry": 0.36}, "C7": {"Vzz_1e21_V_per_m2": 3.16, "asymmetry": 0.16}, "C8": {"Vzz_1e21_V_per_m2": 2.9, "asymmetry": 0.15}, "C9": {"Vzz_1e21_V_per_m2": 3.72, "asymmetry": 0.18}, "C10": {"Vzz_1e21_V_per_m2": 2.29, "asymmetry": 0.19}, "C11": {"Vzz_1e21_V_per_m2": 1.72, "asymmetry": 0.65}, "C12": {"Vzz_1e21_V_per_m2": 1.44, "asymmetry": 0.94}, "C13": {"Vzz_1e21_V_per_m2": 2.98, "asymmetry": 0.09}, "C14": {"Vzz_1e21_V_per_m2": -2.97, "asymmetry": 0.23}, "C15": {"Vzz_1e21_V_per_m2": 3.23, "asymmetry": 0.65}, "C16": {"Vzz_1e21_V_per_m2": 1.95, "asymmetry": 0.29}, "H1": {"Vzz_1e21_V_per_m2": 2.74, "asymmetry": 0.04, "isotope": "2H", "quadrupole_coupling_size_MHz": 0.189, "highest_NQR_line_MHz": 0.144}, "H2": {"Vzz_1e21_V_per_m2": 2.88, "asymmetry": 0.04, "isotope": "2H", "quadrupole_coupling_size_MHz": 0.199, "highest_NQR_line_MHz": 0.152}, "H3": {"Vzz_1e21_V_per_m2": 2.87, "asymmetry": 0.07, "isotope": "2H", "quadrupole_coupling_size_MHz": 0.199, "highest_NQR_line_MHz": 0.152}, "H4": {"Vzz_1e21_V_per_m2": 2.8, "asymmetry": 0.04, "isotope": "2H", "quadrupole_coupling_size_MHz": 0.194, "highest_NQR_line_MHz": 0.147}, "H5": {"Vzz_1e21_V_per_m2": 2.87, "asymmetry": 0.06, "isotope": "2H", "quadrupole_coupling_size_MHz": 0.199, "highest_NQR_line_MHz": 0.152}, "H6": {"Vzz_1e21_V_per_m2": 2.78, "asymmetry": 0.03, "isotope": "2H", "quadrupole_coupling_size_MHz": 0.192, "highest_NQR_line_MHz": 0.145}, "H7": {"Vzz_1e21_V_per_m2": 2.95, "asymmetry": 0.06, "isotope": "2H", "quadrupole_coupling_size_MHz": 0.204, "highest_NQR_line_MHz": 0.156}, "H8": {"Vzz_1e21_V_per_m2": 2.9, "asymmetry": 0.07, "isotope": "2H", "quadrupole_coupling_size_MHz": 0.201, "highest_NQR_line_MHz": 0.154}, "H9": {"Vzz_1e21_V_per_m2": 2.81, "asymmetry": 0.07, "isotope": "2H", "quadrupole_coupling_size_MHz": 0.194, "highest_NQR_line_MHz": 0.149}, "H10": {"Vzz_1e21_V_per_m2": 2.76, "asymmetry": 0.06, "isotope": "2H", "quadrupole_coupling_size_MHz": 0.191, "highest_NQR_line_MHz": 0.146}, "H11": {"Vzz_1e21_V_per_m2": 2.8, "asymmetry": 0.06, "isotope": "2H", "quadrupole_coupling_size_MHz": 0.194, "highest_NQR_line_MHz": 0.148}, "H12": {"Vzz_1e21_V_per_m2": 2.95, "asymmetry": 0.08, "isotope": "2H", "quadrupole_coupling_size_MHz": 0.204, "highest_NQR_line_MHz": 0.157}, "H13": {"Vzz_1e21_V_per_m2": 2.72, "asymmetry": 0.2, "isotope": "2H", "quadrupole_coupling_size_MHz": 0.188, "highest_NQR_line_MHz": 0.15}, "O": {"Vzz_1e21_V_per_m2": -12.8, "asymmetry": 0.53, "isotope": "17O", "quadrupole_coupling_size_MHz": 7.92, "highest_NQR_line_MHz": 2.26}, "N": {"Vzz_1e21_V_per_m2": -6.25, "asymmetry": 0.31, "Vzz_axis": "at 90° to the line to its nearest atom, an H", "isotope": "14N", "quadrupole_coupling_size_MHz": 3.09, "highest_NQR_line_MHz": 2.56}}}, "structure": {"cell": {"a": 7.853, "b": 9.198, "c": 9.512, "alpha": 60.85, "beta": 79.52, "gamma": 69.4}, "sites": [["C", "2i", -0.0028, 0.2652, 0.4426], ["C", "2i", 0.0389, 0.7873, 0.6611], ["C", "2i", 0.0452, 0.2525, 0.1894], ["C", "2i", 0.0969, 0.7754, 0.3973], ["C", "2i", 0.1208, 0.3603, 0.3908], ["C", "2i", 0.1724, 0.3444, 0.1384], ["C", "2i", 0.206, 0.4002, 0.2416], ["C", "2i", 0.2416, 0.0207, 0.9923], ["C", "2i", 0.2649, 0.3912, 0.9845], ["C", "2i", 0.2672, 0.8842, 0.9567], ["C", "2i", 0.2967, 0.1653, 0.8817], ["C", "2i", 0.305, 0.3219, 0.8806], ["C", "2i", 0.3504, 0.8882, 0.813], ["C", "2i", 0.3805, 0.1658, 0.7369], ["C", "2i", 0.3973, 0.412, 0.7259], ["C", "2i", 0.4096, 0.03, 0.7014], ["H", "2i", 0.0002, 0.1699, 0.6983], ["H", "2i", 0.0067, 0.2183, 0.1085], ["H", "2i", 0.1373, 0.858, 0.6244], ["H", "2i", 0.1699, 0.868, 0.3686], ["H", "2i", 0.1507, 0.4023, 0.4696], ["H", "2i", 0.1962, 0.6574, 0.3961], ["H", "2i", 0.1815, 0.0108, 0.1067], ["H", "2i", 0.2234, 0.7726, 0.0441], ["H", "2i", 0.3045, 0.4707, 0.206], ["H", "2i", 0.3167, 0.5011, 0.9441], ["H", "2i", 0.373, 0.7795, 0.7881], ["H", "2i", 0.479, 0.0338, 0.5909], ["H", "2i", 0.4889, 0.3533, 0.5311], ["O", "2i", 0.436, 0.5487, 0.6756], ["N", "2i", 0.4331, 0.3156, 0.6454]], "relaxed_in": "r²SCAN+rVV10", "starting_structure": "a measured one from the Crystallography Open Database"}, "ground_state": {"method": "r²SCAN+rVV10", "program": "dft", "energy_above_hull_meV_per_atom": 160, "magnetic_order": "none"}, "notes_on_the_results": {"notes": ["By Löwdin's projections, N's p orbital along the axis of Vzz holds 1.57 electrons, and the two across it 1.25 each on average. These counts move charge from anions to cations, so they compare only between sites with like neighbours, and to about 0.03 electron. In our tests such counts followed large changes of a gradient, but not always those of about 10%.", "Where the asymmetry is near 1, Vzz's sign and axis say little.", "The remaining notes are on the crystal's structure and ground state.", "Its volume ends 6% smaller than in the measured structure from which it began. The calculation leaves out thermal and zero-point expansion.", "In our tests on crystals of molecules, so narrow a gap in r²SCAN+rVV10 was typically 25 to 40% narrower than HSE06's, which may itself be too narrow."]}, "run_times": {"this_property": ["r²SCAN+rVV10 single point with electric field gradients (62 atoms, 80 k-points): 26 s on 16 vCPUs (AMD EPYC).", "r²SCAN+rVV10 single point (62 atoms, 80 k-points): 42 s on 16 vCPUs (AMD EPYC).", "Together these used 18 vCPU-minutes."]}}